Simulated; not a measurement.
{"formula": "BiSF", "space_group": "Pnma", "property": "large polarons", "method": {"name": "r²SCAN+rVV10, by Fröhlich's model and Feynman's solution of it, from the band masses, the Born charges and the vibrations at Γ, with the response to a field in r²SCAN", "program": "dft", "known_error": "In our tests on six simple semiconductors and halides, the electrons' coupling lay within 20% of the value that follows from measurements in five (listed by Devreese, arXiv:cond-mat/0004497) and was half of it in CuCl (whose measured phonon we took from memory), and holes, edges of d or f bands and compounds of Pb, Bi or Po weren't tested."}, "notes": ["Spin–orbit coupling is left out. Where an edge is made of the levels of Bi, other than s levels, it can change that carrier's mass severalfold, and the other values change with the mass.", "Masses are in electron masses, at the polar phonons' energy from each band edge, and α is the Fröhlich coupling. The model leaves out short-range forces, which can trap a carrier whatever its α.", "Here k is in the reciprocal vectors of the cell that is given.", "The remaining notes are on the crystal's structure and ground state.", "Without spin–orbit coupling, the gap in r²SCAN+rVV10 of a compound of Pb, Bi or Po can be far wider than the real one, as it is in PbTe and Bi₂Te₃.", "With spin–orbit coupling a gap in r²SCAN+rVV10 is usually too narrow, so it needn't be nearer the real one than the gap without."], "structure": {"cell": {"a": 6.697, "b": 3.915, "c": 8.539}, "sites": [["Bi", "4c", 0.244, 0.25, 0.0888], ["S", "4c", 0.0314, 0.25, 0.8259], ["F", "4c", 0.1333, 0.25, 0.4541]], "relaxed_in": "r²SCAN+rVV10", "starting_structure": "a calculated one from the Alexandria database"}, "values": {"electron_frohlich_coupling": 1.78, "electron_polaron_binding_meV": 62, "electron_polaron_mass_m_e": 0.76, "hole_frohlich_coupling": null, "hole_polaron_binding_meV": null, "hole_polaron_mass_m_e": null, "mean_longitudinal_polar_phonon_meV": 35}, "ground_state": {"method": "r²SCAN+rVV10", "program": "dft", "energy_above_hull_meV_per_atom": 3, "magnetic_order": "none"}, "notes_on_the_results": {"notes": ["ε∞ is 8.06 and ε₀ is 105, and 1/ε∞ − 1/ε₀, as a mean over directions, is 0.112. The longitudinal polar modes that screen most lie between 31 and 41 meV.", "Electrons, at the zone-boundary point k = (0.5, 0, 0.5): the conductivity mass is 0.49, and α uses ⟨√m⟩² = 0.62, over 2 bands. Summed over the polar modes, α is 1.78, and with a mean phonon of 34 meV the length √(ħ/2mω) is 13.4 Å. The polaron is bound by 62.0 meV, and its mass is 0.76. With the band's anisotropy, the coupling adds to the polaron's mass, to first order, as α = 2.30 would in a round band. The bands' mixing, which is left out, would make the polaron heavier. By direction and band, the masses run from about 0.28 to 3.4 or more, so one mass stands for them only roughly. The band is no ellipsoid, and by a rough estimate its warping could change the polaron's mass by a tenth to a fifth.", "Holes, at a point near k = (0.32, 0.25, 0): the conductivity mass is 0.71, and α uses ⟨√m⟩² = 0.80. Summed over the polar modes, α is 2.01, and with a mean phonon of 35 meV the length √(ħ/2mω) is 11.7 Å. The polaron is bound by 71.8 meV, and its mass is 1.2. With the band's anisotropy, the coupling adds to the polaron's mass, to first order, as α = 2.61 would in a round band. By direction and band, the masses run from about 0.30 to 4.5 or more, so one mass stands for them only roughly. None of these numbers for the holes counts as a value, since in r²SCAN+rVV10 another valley at a point near k = (0.27, 0, 0.41), or a flat stretch of the band, lies within 0.05 eV of their edge, and the model leaves that out.", "Each band within 0.12 eV of an edge is calculated out to 0.4 Å⁻¹ from it, and interpolated smoothly between the calculated directions. The conductivity mass is from the carriers' mean squared speed in those bands, by Boltzmann's weights. Their kT is set to two fifths of the phonons' energy, so that a parabolic band's current would be carried at that energy.", "For the coupling and the range of masses, a band is taken as a parabola in each direction, which understates α and the polaron's mass where it flattens further out. Where it doesn't reach the phonons' energy, the parabola is fitted where it comes nearest to that, and is rough. In the coupling, a split-off band counts by its Boltzmann factor at 300 K, or is left out if it's over 0.04 eV away and flat in some direction. A polaron's mass is the conductivity mass times the factor that Feynman's whole solution gives for the ellipsoid that best fits its band."]}, "run_times": {"this_property": ["r²SCAN+rVV10 finite-difference Γ-point phonons with their ground state (12 atoms, 72 k-points): 35 s on 16 vCPUs (AMD EPYC).", "r²SCAN DFPT permittivity and Born charges with their ground state (12 atoms, 72 k-points, further k-points of its own for the field's response): 20 s on 16 vCPUs (AMD EPYC).", "r²SCAN+rVV10 single point with band energies, 2 runs (12 atoms, 54 k-points): 8 s (bands at 56 k-points) and 10 s (bands at 196 k-points) on 16 vCPUs (AMD EPYC).", "r²SCAN+rVV10 single point with band energies, 3 runs (12 atoms, 54 k-points, bands at 14 k-points): 9 to 10 s each on 4 vCPUs (AMD EPYC), summing to 29 s.", "Together these used 21 vCPU-minutes."]}}